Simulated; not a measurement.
{"formula": "Y3Fe7Cu2", "space_group": "R-3m", "property": "magnetocrystalline anisotropy and orbital moments", "method": {"name": "r²SCAN with spin–orbit coupling, in the projected form, by second variation, summed by tetrahedra, without the spins' canting", "program": "dft", "known_error": "On 20 ferromagnetic metals in our tests, given their measured structures and orders, it had the measured easy direction for 16 and the anisotropy constant within a factor of two for 10, but another order can reverse its sign. r²SCAN has no unique form for spins that can tilt. On 60 random magnets with small cells, in the DFT code but with smearing, older PAW data and coarser k-meshes, the spin–orbit part in its multicollinear form, which we trust less, differed from the projected form's by a median of 21%, and had the other sign for 6."}, "notes": ["The anisotropy is for 0 K, and includes the dipolar energy. We haven't tested the orbital moments against measurements.", "An element's sites are numbered as they come in the structure.", "The remaining notes are on the crystal's structure and ground state.", "r²SCAN puts the magnetic metals Cr, Fe and Co too low in energy beside many of their compounds, so one that has been made can seem unstable, most of all where that element is among its competing phases.", "r²SCAN can give a metal moments that are too large, or that the real one lacks, and can choose the wrong order."], "caution": "Some of these results are doubtful; see the notes after them.", "values": {"anisotropy_constant_MJ_per_m3": 0.0041, "anisotropy_energy_meV_per_magnetic_atom": 0.0007, "easy_axis": "c", "direction_is_clear_of_the_k_point_error": false, "spin_magnetisation_T": 0.93, "orbital_moments_μB": {"spins along c": {"Y1": -0.007, "Y2": -0.007, "Fe1": 0.036, "Fe2": 0.052, "Cu": 0.01}, "spins along a": {"Y1": -0.007, "Y2": -0.009, "Fe1": 0.046, "Fe2": 0.049, "Cu": 0.012}}}, "structure": {"cell": {"a": 5.107, "c": 25.104}, "sites": [["Y", "3a", 0, 0, 0], ["Y", "6c", 0, 0, 0.1415], ["Fe", "3b", 0, 0, 0.5], ["Fe", "18h", 0.1686, 0.8314, 0.2505], ["Cu", "6c", 0, 0, 0.3321]], "relaxed_in": "r²SCAN", "starting_structure": "a calculated one from the Alexandria database"}, "ground_state": {"method": "r²SCAN", "program": "dft", "energy_above_hull_meV_per_atom": 104, "magnetic_order": "ferromagnetic", "kind_of_order_is_decided_in_this_method": false}, "notes_on_the_results": {"notes": ["Spin–orbit coupling is added to the collinear state by second variation. In r²SCAN the spin moments within atomic spheres are Y1 −0.29, Y2 −0.47, Fe1 2.61, Fe2 2.69, Cu 0.07 μB. The magnetic atoms are taken to be those of Fe1 and Fe2.", "The easy axis comes out as c. Spins at right angles to it, along a, cost 0.0007 meV per magnetic atom more, so K = 0.0041 MJ/m³, to within about 0.0257 from the k-points and how they are summed. K is too near its error, so which direction is easier isn't settled.", "In meV per magnetic atom, the energy along a less that along c is made of +0.0311 from spin–orbit coupling in second variation with smearing, −0.0087 from removing the smearing and −0.0217 from the dipolar fields between the atoms (without a sample's shape). Half the change in each element's spin–orbit energy is Y +0.0188, Fe +0.0210, Cu −0.0100. That splits what two elements cause together equally between them, and would add up to the first part if second order were exact.", "Orbital moments are means over a site's atoms, projected on orthogonalised (Löwdin) atomic orbitals, in second variation, and positive where parallel to the atom's spin.", "The anisotropy field 2|K|/M would be 0.0110 T and the hardness 0.08, but no field, magnetic hardness or energy product is given as a value, since K's sign isn't settled.", "The dipolar part is summed over the spin density of the run without spin–orbit coupling. It leaves out each atom's field on itself, taking an atom to be all the points that lie nearest to it. With touching spheres as the atoms, it would be −0.0208 meV per magnetic atom, in place of −0.0217.", "In its projected form, r²SCAN sees the spin density only along the direction that is being tested, so a tilt of the spins away from that direction has no exchange field. Symmetry lets the spins cant when they lie along some of these directions. The projected form leaves out the energy of that canting, which can exceed the whole anisotropy, and reverse its sign.", "The finest k-mesh has 2,048 points. The directions' energies are summed on it by tetrahedra, which have no smearing but converge more slowly with the k-mesh. The density, the spin and orbital moments and the elements' shares have a Gaussian smearing of 0.1 eV. The PAW data and the cutoff, of 561 eV, are the defaults of the DFT code.", "The remaining notes are on the crystal's structure and ground state.", "The magnetic order is undecided, since the lowest states are too close to rank with confidence."]}, "run_times": {"this_property": ["r²SCAN single point (12 atoms, 256 k-points, spin-polarised): 51 s on 4 vCPUs (Intel Xeon).", "NumPy and SciPy, dipolar sum over the spin density: 10 s on 4 vCPUs (Intel Xeon).", "r²SCAN single point with force-theorem magnetic anisotropy, continued from the converged state (12 atoms, 256 k-points, 2,048-point k-mesh for the non-self-consistent bands, spin-polarised): 13 min on 4 vCPUs (Intel Xeon).", "Together these used 58 vCPU-minutes."]}}